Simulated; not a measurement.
{"formula": "La2NiAu", "space_group": "P2_1/m", "property": "plasma frequency and Fermi velocity", "method": {"name": "r²SCAN", "program": "The DFT code and BoltzTraP2 26.3.1", "known_error": "In our tests on 28 metals, its plasma frequencies missed the measured ones by 13% in the median and were mostly too high, most of all in the magnets Fe and FeSn, at 1.7 and 2.6 times the measured."}, "notes": ["BoltzTraP2 interpolated the bands from 2032 irreducible k-points. The sums over the Fermi surface are at 300 K, without spin–orbit coupling. The plasma frequency is Drude's, unscreened. All electrons are taken to have one mean free path λ, which isn't calculated. Correlations that make electrons heavier are left out."], "caution": "The crystal's structure or ground state is in some doubt; see the notes after the results.", "values": {"plasma_frequency_eV": 4.06, "rms_fermi_velocity_1e5_m_per_s": 4.54, "resistivity_times_mean_free_path_1e-16_ohm_m2": 14.3, "lowest_plasma_frequency_eV": 3.7, "highest_plasma_frequency_eV": 4.51, "resistivity_times_mean_free_path_along_best_axis_1e-16_ohm_m2": 11.8, "resistivity_times_mean_free_path_along_worst_axis_1e-16_ohm_m2": 16.9}, "structure": {"cell": {"a": 6.188, "b": 4.379, "c": 7.978, "beta": 109.45}, "sites": [["La", "2e", 0.226, 0.25, 0.4441], ["La", "2e", 0.2276, 0.25, 0.9166], ["Ni", "2e", 0.6842, 0.25, 0.2944], ["Au", "2e", 0.6598, 0.25, 0.7911]], "relaxed_in": "r²SCAN", "starting_structure": "a calculated one from the Alexandria database"}, "ground_state": {"method": "r²SCAN", "program": "dft", "energy_above_hull_meV_per_atom": 30, "magnetic_order": "none"}, "notes_on_the_results": {"notes": ["The plasma frequency is 4.51 eV along b, 3.92 at 7° from a and 3.70 at 7° from the normal to the ab plane, with a root mean square of 4.06. On their own k-mesh, these sums have 0.78 states per eV and atom at the Fermi level.", "The resistivity times λ is 11.8 × 10⁻¹⁶ Ω m² along b, 15.1 along a and 16.9 normal to the ab plane, with a harmonic mean of 14.3.", "The remaining notes are on the crystal's structure and ground state.", "The crystal lies 30 meV per atom above another structure of this formula, one built by analogy with a form of La₂NiSb, in space group Pnma."]}, "run_times": {"this_property": ["r²SCAN single point with band energies, 8 runs (8 atoms, 240 k-points): from 12 s (bands at 320 k-points) to 71 s (bands at 1,016 k-points) on 16 vCPUs, summing to 4.3 min.", "BoltzTraP2, band interpolation and Boltzmann transport, 4 runs (8 atoms, 6 bands): from 3 s (104 irreducible k-points) to 18 s (2,032 irreducible k-points) on 4 vCPUs (Intel Xeon), summing to 31 s.", "Together these used 71 vCPU-minutes."]}}